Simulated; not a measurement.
{"formula": "C12H36Cl2P4W", "space_group": "I-42m", "property": "band gap", "method": {"name": "HSE06, without phonons or spin–orbit coupling", "program": "dft", "known_error": "In our one test on a magnet of a 4d or 5d metal HSE06's gap was about 2 eV wider than the measured one, and in 44 magnetic insulators of 3d metals it missed by 0.7 eV on average."}, "notes": ["The least direct gap is taken within one spin.", "Spin–orbit coupling, which is left out, may change this gap.", "Coordinates of k are in the reciprocal axes of the conventional cell.", "The remaining notes are on the crystal's structure and ground state.", "The magnetic orders were compared without spin–orbit coupling, which is strong on W, and can change which is lowest.", "r²SCAN+rVV10 can choose the wrong magnetic order, or give one to a crystal that really has none."], "caution": "The crystal's structure or ground state is in some doubt; see the notes after the results.", "structure": {"cell": {"a": 9.37, "c": 11.925}, "sites": [["W", "2a", 0, 0, 0], ["C", "8i", 0.2295, 0.2295, 0.4159], ["C", "16j", 0.1287, 0.3371, 0.1193], ["P", "8i", 0.1833, 0.1833, 0.0345], ["H", "8i", 0.1508, 0.1508, 0.4436], ["H", "16j", 0.0547, 0.404, 0.0725], ["H", "16j", 0.0739, 0.2977, 0.1938], ["H", "16j", 0.0992, 0.2789, 0.6444], ["H", "16j", 0.1904, 0.3231, 0.8643], ["Cl", "4e", 0, 0, 0.2073]], "relaxed_in": "r²SCAN+rVV10", "starting_structure": "a calculated one from the Materials Project"}, "values": {"band_gap_eV": 2.39, "gap_type": "indirect", "valence_top_at": "Γ", "conduction_bottom_at": "zone-boundary point k = (0.5, 0.5, 0)", "least_direct_gap_eV": 2.43, "least_direct_gap_at": "zone-boundary point k = (0.5, 0.5, 0)", "band_gap_with_spin_orbit_eV": null}, "ground_state": {"method": "r²SCAN+rVV10", "program": "dft", "energy_above_hull_meV_per_atom": 48, "band_gap_eV": 1.54, "band_gap_with_spin_orbit_eV": 1.32, "magnetic_order": "ferromagnetic", "kind_of_order_is_decided_in_this_method": false}, "notes_on_the_results": {"notes": ["Both edges belong to the minority spin.", "HSE06 with spin–orbit coupling isn't set up here for magnets. The change that the coupling makes in r²SCAN+rVV10 would leave a gap of 2.17 eV, but what it does to this partly filled shell there needn't hold in HSE06.", "The remaining notes are on the crystal's structure and ground state.", "The magnetic order is undecided, since the lowest states are too close to rank with confidence. The spins lie 8.9 Å or more apart and hardly couple, so they would be paramagnetic at all but the lowest temperatures.", "The gap depends on the order: in r²SCAN+rVV10 and on the same k-points, another state, with opposed spins and no net moment, has a gap that is 0.09 eV wider."]}, "run_times": {"this_property": ["HSE06 single point with band energies (55 atoms, 16 k-points, bands at 2 k-points, spin-polarised): 66 s on 16 vCPUs (AMD EPYC)."]}}